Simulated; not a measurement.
{"formula": "LaCrO4(OH)", "space_group": "P2_1/c", "property": "lattice thermal conductivity", "of": {"temperature_K": 600}, "method": {"name": "the phonons' Boltzmann equation with three-phonon, four-phonon and isotope scattering, and wave-like tunnelling between branches, on forces from r²SCAN", "program": "The DFT code, phono3py 4.13 and FourPhonon 1.3, with our own scripts for the force constants", "known_error": "In our tests near 300 K, some in PBEsol, crystals that were too anharmonic for this method or had imaginary modes came out at 0.3 to 4 times the measured value."}, "notes": ["Wavevectors q are in the reciprocal axes of the conventional cell.", "The remaining notes are on the crystal's structure and ground state.", "In a chromate or an alkali metal's vanadate, the gap in r²SCAN can be too wide, as four were by 15 to 23% in our tests."], "caution": "Some of these results are doubtful; see the notes after them.", "structure": {"cell": {"a": 4.729, "b": 13.181, "c": 7.228, "beta": 111.58}, "sites": [["La", "4e", 0.1664, 0.058, 0.2999], ["Cr", "4e", 0.4092, 0.1478, 0.8823], ["O", "4e", 0.1834, 0.0692, 0.9482], ["O", "4e", 0.2302, 0.5812, 0.0515], ["O", "4e", 0.2505, 0.2417, 0.3198], ["O", "4e", 0.2752, 0.6615, 0.4319], ["O", "4e", 0.472, 0.0962, 0.6943], ["H", "4e", 0.2176, 0.6486, -0.0043]], "relaxed_in": "r²SCAN", "starting_structure": "a measured one from the Crystallography Open Database"}, "values": {"conductivity_W_per_m_K": null}, "ground_state": {"method": "r²SCAN", "program": "dft", "energy_above_hull_meV_per_atom": 0, "magnetic_order": "none"}, "notes_on_the_results": {"notes": ["The conductivity isn't settled, since the calculation gives its phonons a mean width of 17.2% of their frequencies, counting none as over 100%, which is too wide for the method, whose limit is 8%. That width may be the method's error, since the crystal has stiff bonds, with phonons up to 3717 cm⁻¹, and where such bonds swing, as in a molecular ion, this method can overstate four-phonon scattering. Without four-phonon scattering, whose calculated rates are unsure once they are so high, the mean width would be 5.1%. The fitted force constants give no imaginary phonon.", "The solution itself came to 1.17 W/(m K), as a mean over directions. That and the figures below may be far off, and count as no values. In our tests, crystals that were too anharmonic mostly came out at 0.4 to 0.9 times their measured conductivities, but CuI at 4 times. The force constants were fitted to the forces in 70 randomly displaced supercells, with Born charges found by perturbation theory with r²SCAN.", "By direction, the solution came to 1.07 W/(m K) along a, 1.34 along b and 1.12 along c, and its principal values are 1.03, 1.13 and 1.34. The lowest lies 16° from the normal to b and c.", "The heat capacity is 2.73 MJ/(m³ K). In displacements as large as classical thermal motion's, the cubic forces are 22% of the harmonic ones. The strongest bonds set that figure, which says little of a loosely held atom. Over all the modes, most of which carry little heat, the phonons' widths are on average 17.2% of their frequencies, and would be 5.1% without four-phonon scattering. Four-phonon collisions make 33% of the scattering of those that carry the heat.", "Half of the heat is carried by phonons below 43 cm⁻¹, and nine tenths below 240, in a spectrum that reaches 3717 and whose widest gap runs from 1035 to 3715. Half is carried by free paths of over 4.7 nm, in modes that hold 0.54% of the heat capacity. Half is carried by phonons that are faster than 2.5 km/s, and half by those that live longer than 1.8 ps. These medians follow whichever modes still carry the heat, so more scattering can raise them.", "By frequency, in steps of 50 cm⁻¹ from zero, the shares of the heat are 60, 19, 6, 4, 1, 1, 2, 2 and 2%, with 4% above 450. By branch, counted from the lowest at each wavevector, the first 6 carry 24, 21, 12, 13, 5 and 1%, and the other 90 together 24%.", "These are the 8 modes with the largest shares of the heat on this mesh of 189 wavevectors, each with its number of equivalent wavevectors, its frequency, speed and lifetime, and their joint share: branch 1 at q = (1/9, 1/3, 0), ×4, 26 cm⁻¹, 3.4 km/s, 4.1 ps, 4.0%; branch 1 at q = (0, 1/3, 1/7), ×4, 28 cm⁻¹, 3.6 km/s, 3.1 ps, 3.4%; branch 2 at q = (0, 0, 1/7), ×2, 23 cm⁻¹, 3.2 km/s, 8.4 ps, 3.4%; branch 4 at q = (0, 1/3, 0), ×2, 43 cm⁻¹, 4.8 km/s, 2.3 ps, 2.9%; branch 4 at q = (1/9, 0, −1/7), ×2, 48 cm⁻¹, 5.1 km/s, 2.3 ps, 2.8%; branch 2 at q = (1/9, 0, 0), ×2, 23 cm⁻¹, 3.6 km/s, 4.5 ps, 2.7%; branch 1 at q = (0, 0, 1/7), ×2, 15 cm⁻¹, 2.6 km/s, 9.7 ps, 2.6%; branch 4 at q = (1/9, 0, 0), ×2, 42 cm⁻¹, 4.8 km/s, 2.2 ps, 2.4%. The modes nearest Γ also stand for the longer waves that the mesh misses, so their shares, and those of the lowest frequencies, depend on the mesh. The four-phonon rates are sampled at random, so the lifetime and share of a mode that is scattered mostly that way can be far off.", "It would be 30% higher without four-phonon scattering, the same with one isotope of each element, and the same by relaxation times, which treat every collision as resisting the flow. Tunnelling between modes gives 65% of it, or 0.76 W/(m K), which is left out of the shares of the heat above. Our own correction for the longest sound waves, which phono3py's mesh samples poorly, gives 6% of the conductivity. In grains of 100 nm, whose walls scatter every phonon, it is 1.14 W/(m K), or 97% as much. That includes 0.76 W/(m K) of tunnelling, which was calculated again with the walls' scattering added to the modes' widths. Of the heat in those grains, tunnelling aside, half is carried below 46 cm⁻¹ and nine tenths below 255, and the lowest three branches carry 55%. With tunnelling, the conductivity within such a grain is 1.03 W/(m K) along a, 1.32 along b and 1.09 along c. Tunnelling isn't calculated again for the mean values without four-phonon scattering and with one isotope of each element, but is held at 0.76 W/(m K).", "By the fitted force constants, the lowest optical mode at Γ is 24 cm⁻¹, moving the atoms mostly along c, with 49% of its kinetic energy on La, 30% on O and 20% on Cr; and the lowest mode of the waves that double the cell, at q = (0, 1/2, 0), is 15 cm⁻¹, moving the atoms mostly along c, with 50% of its kinetic energy on La, 30% on O and 20% on Cr. Under 40 cm⁻¹ the fit can be off by tens of cm⁻¹, and can hide a weak instability. A mode can be low because its atoms are heavy, so these shares needn't show which atom is held most loosely.", "At 600 K its phonons are strongly damped. Heat then also shifts their frequencies, which is left out, and can change the value by a third or more. The widths and the four-phonon share may be too high, and the conductivity too low, since the crystal has stiff bonds, with phonons up to 3717 cm⁻¹, and where such bonds swing, as in a molecular ion, this method can overstate four-phonon scattering. Hydrogen's zero-point motion is large, and its effect on the force constants is left out. In our test, r²SCAN gave LiH 1.5 times its measured conductivity, and NaH 3 times a pressed pellet's.", "In its harmonic spectrum, by frozen waves, a mode at Γ or on the zone's boundary is too soft, beside the calculation's noise, to be sure of its frequency or that it's real."]}, "run_times": {"this_property": ["Drawing of randomly displaced supercells: 3 s on 4 vCPUs (AMD EPYC).", "r²SCAN single point, 74 runs: from 8 s (96 atoms, 3 k-points) to 47 s (160 atoms, 6 k-points) on 16 vCPUs, summing to 21 min.", "r²SCAN DFPT permittivity and Born charges with their ground state (32 atoms, 40 k-points, further k-points of its own for the field's response): 29 s on 16 vCPUs (AMD EPYC).", "phono3py and FourPhonon, phonon Boltzmann transport with three-phonon scattering and randomly sampled four-phonon processes, after a fit of force constants to given forces (32 atoms, 189 three-phonon q-points): 17 min on 16 vCPUs (AMD EPYC).", "Together these used 10 vCPU-hours."]}}